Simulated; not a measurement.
{"material": "amorphous Si₉₁Mg₉ oxide", "family": "silicate glasses and oxynitrides", "design": {"base": "Si", "second": "Mg", "second_percent": 9, "third": null, "third_percent": 0, "fourth": null, "fourth_percent": 0, "nitrogen": 0}, "nominal_atomic_percent": {"Mg": 3.09, "O": 65.64, "Si": 31.27}, "method": "The learned potential PET-MAD-S 1.6 cooled 6 melts of about 99 atoms (starting temperature 4100 to 4500 K) at 90 to 99 K/ps, with its pressure corrected to DFT's, to 45% of their starting temperature, and then to 300 K in a few ps. r²SCAN+rVV10 then relaxed each glass's atoms and volume at 0 K. Springs kept the hot anions from pairing. So fast a quench leaves more disorder than a real glass has, and the composition may really crystallise or unmix. VASP then calculated the cells in r²SCAN+rVV10 at one k-point, without spin. A cell counts as relaxed if no force is over 0.15 eV/Å. A learned potential proposes how the ions follow a strain or a field, and directions in which it slides are pinned. That can leave one cell's modulus a fifth too high. The moduli are Voigt's averages, an upper bound. Neighbours are counted within 1.32 times the cation's usual distance to its three nearest anions, and their means are over the cations. The mean bond length averages each kind of bond's median. The formation energy is from the elements' crystals and molecules, whose runs had their own cutoff and k-meshes, with no correction. The electrons' responses are plain r²SCAN's. The spectrum is of independent electrons on a finer mesh, with the empty bands raised by HSE06's shift. Tauc's line is fitted where α is 30,000 to 200,000 per cm, and no gap is given where it ends well below the cells' lowest transitions. The index is at 633 nm, from ε∞ in a finite field, with that spectrum's dispersion.", "check_against_measurements": {"summary": "Against measurements on dense films and bulk glasses of oxides and oxynitrides, this method's mean error, and its root-mean-square error in a change, were: density 1% low and 5% (45 cases); Young's modulus 18% low and 21% (29 cases); index 1% high and 3% (34 cases); dielectric constant κ 3% low and 37% (76 cases); Tauc gap 13% low and 23% (31 cases, and 1 with no value). Over amorphous materials of all sorts, they were 1% high and 2% for 50 bond lengths, and 1% high and 13% for 53 coordination numbers. No formation energy or thermal conductivity was compared.", "properties": {"density": {"bar": "met", "least_change_taken_as_resolved": "12%"}, "Young's modulus": {"bar": "missed, with an error in a change of 21% (23% among films), against a bar of 11% and 64% for predicting no change", "least_change_taken_as_resolved": "26%"}, "refractive index": {"bar": "missed, with an error in a change of 4.1% among films, against a bar of 3.5% and 19% for predicting no change", "least_change_taken_as_resolved": "7%"}, "dielectric constant κ": {"bar": "missed, with an error in a change of 37% (45% among films), against a bar of 15% and 90% for predicting no change", "least_change_taken_as_resolved": "57%"}, "Tauc gap": {"bar": "missed, with an error in a change of 23%, against a bar of 9% and 39% for predicting no change", "least_change_taken_as_resolved": "26%"}, "mean bond length": {"bar": "missed, with an error in a change of 2.7% among films, against a bar of 2% and 22% for predicting no change", "least_change_taken_as_resolved": "4%"}, "mean coordination number": {"bar": "missed, with an error in a change of 13% (15% among films), against a bar of 10% and 69% for predicting no change", "least_change_taken_as_resolved": "17%"}}}, "density_g_per_cm3": {"mean": 2.318, "standard_error": 0.036, "cells": 6}, "youngs_modulus_gpa": {"mean": 73.527, "standard_error": 4.677, "cells": 6}, "refractive_index": {"mean": 1.492, "standard_error": 0.007, "cells": 4}, "static_dielectric_constant": {"mean": 4.372, "standard_error": 0.09, "cells": 4}, "tauc_gap_ev": {"mean": 7.398, "standard_error": 0.063, "cells": 4}, "mean_coordination": {"mean": 4.025, "standard_error": 0.021, "cells": 6}, "mean_bond_length_angstrom": {"mean": 1.656, "standard_error": 0.003, "cells": 6}, "formation_energy_ev_per_atom": {"mean": -2.969, "standard_error": 0.005, "cells": 6}, "reuss_lower_bound_on_youngs_modulus_gpa": 66.034, "neighbours": {"Mg": {"O": {"number": 4.222, "median_distance_angstrom": 2.005}}, "O": {"Mg": {"number": 0.195, "median_distance_angstrom": 2.005}, "Si": {"number": 1.91, "median_distance_angstrom": 1.62}}, "Si": {"O": {"number": 4.005, "median_distance_angstrom": 1.62}}}, "spectrum": {"note": "Near and below the gap it includes the defect states that so fast a quench leaves.", "photon_energy_ev": [6.4, 6.9, 7.4, 7.9, 8.4, 8.9, 9.4, 9.9, 10.4], "epsilon_2": [0.012, 0.035, 0.056, 0.088, 0.168, 0.319, 0.558, 0.84, 1.086]}, "notes_on_the_results": {"remarks": ["HSE06's highest filled and lowest empty levels at Γ, which may be a defect's, lie 6.11, 6.23, 5.87, 5.76 eV apart in the cells. It puts the six levels on each side of the gap 1.12 eV further apart, on average, than r²SCAN does.", "Tauc's line is fitted to the cells' mean r²SCAN spectrum of independent electrons, raised by that much, where α is 30,000 to 200,000 cm⁻¹. α first reaches 10,000 cm⁻¹ at 7.15 eV and 100,000 cm⁻¹ at 9.15 eV.", "The cells' own indices are 1.508, 1.477, 1.493, 1.490, and those cells' mean density is 2.342 g/cm³."]}, "run_times": ["melt and quench on the learned potential PET-MAD-S 1.6, 3 runs (99 atoms): 3,686 to 6,703 s each on 4 vCPUs (AMD EPYC, Intel Xeon).", "r²SCAN+rVV10 relaxation in VASP, 6 runs (99 atoms): 235 to 342 s each on 16 vCPUs (AMD EPYC, Intel Xeon).", "r²SCAN response to a field in VASP, 4 runs (99 atoms): 782 to 1,574 s each on 16 vCPUs (AMD EPYC, Intel Xeon).", "r²SCAN+rVV10 force constants in VASP, 4 runs (99 atoms): 446 to 875 s each on 16 vCPUs (AMD EPYC, Intel Xeon).", "r²SCAN+rVV10 elastic constants in VASP, 6 runs (99 atoms): 405 to 844 s each on 16 vCPUs (AMD EPYC, Intel Xeon).", "HSE06 levels in VASP, 4 runs (99 atoms): 158 to 330 s each on 16 vCPUs (AMD EPYC, Intel Xeon).", "r²SCAN optical spectrum in VASP, 4 runs (99 atoms): 366 to 507 s each on 16 vCPUs (AMD EPYC, Intel Xeon).", "melt and quench on the learned potential PET-MAD-S 1.6 (with VASP's single points, to correct its pressure), 3 runs (99 atoms): 7,335 to 9,471 s each on 4 vCPUs (AMD EPYC).", "r²SCAN response to a field in VASP (again, by damped steps, as the Born charges had missed their sum rule), 2 runs (99 atoms): 947 to 1,035 s each on 16 vCPUs (Intel Xeon)."]}